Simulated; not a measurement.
{"formula": "Ag7AsS6", "space_group": "P2_13", "property": "relaxed structure and ground state", "method": {"name": "r²SCAN-L", "program": "VASP 6.6.1", "in_general": "The crystal is relaxed with density functional theory in VASP, a plane-wave PAW code, using r²SCAN-L, a meta-GGA functional that takes the density's Laplacian in place of the orbitals' kinetic energy, with spin. DFT starts from a learned potential's guess (PET-MAD or PET-OMat) where that lies near the starting structure, and from the starting structure too where the guess goes far. A few collinear magnetic orders are tried wherever a moment survives, and the relaxation keeps the starting symmetry unless such an order lowers it. All this is at 0 K, for perfectly ordered crystals, without zero-point energy, spin–orbit coupling, a Hubbard U or long-range dispersion forces. VASP gives the energies, forces and stresses, and our own optimiser moves the atoms and the cell, with the stress corrected for the finite cutoff. With moments it converges badly in VASP at these settings. In our tests on 16 small magnets a tenth of its runs failed, and only four crystals had a result after four or more hours on 16 CPUs. Four elements that it doesn't take here converged in it to energies that seem too low by over 0.1 eV per atom, and a compound could do the same.", "caveats": ["In our tests this functional took one or more elements, which it isn't run on, to energies that seem too low by over 0.1 eV per atom. A compound could do the same."]}, "structure": {"cell": {"a": 10.565}, "sites": [["Ag", "4a", 0.3491, 0.3491, 0.3491], ["Ag", "12b", 0.0121, 0.279, 0.011], ["Ag", "12b", 0.0743, 0.8995, 0.736], ["As", "4a", 0.7487, 0.7487, 0.7487], ["S", "4a", 0.2167, 0.2167, 0.2167], ["S", "4a", 0.4819, 0.4819, 0.4819], ["S", "4a", 0.8695, 0.8695, 0.8695], ["S", "12b", 0.1288, 0.1225, 0.8624]], "relaxed_in": "r²SCAN-L", "starting_structure": "a measured one from the Crystallography Open Database", "before_relaxation": {"space_group": "P2_13", "cell": {"a": 10.475}, "sites": [["Ag", "4a", 0.354, 0.354, 0.354], ["Ag", "12b", 0.009, 0.2733, 0.0185], ["Ag", "12b", 0.0746, 0.9034, 0.7349], ["As", "4a", 0.7527, 0.7527, 0.7527], ["S", "4a", 0.2202, 0.2202, 0.2202], ["S", "4a", 0.4868, 0.4868, 0.4868], ["S", "4a", 0.8736, 0.8736, 0.8736], ["S", "12b", 0.1234, 0.1279, 0.8575]]}}, "values": {"volume_Å3_per_atom": 21.06, "density_g_per_cm3": 5.76, "formation_energy_eV_per_atom": -0.142, "band_gap_eV": 0.66, "least_direct_gap_eV": 0.66, "magnetic_order": "none"}, "measured": ["Measured at an unlisted temperature: a = 10.475 Å (Pertlik, Journal of Solid State Chemistry, 1994; COD 9012202). The relaxed volume is 2.6% larger. In the measured cell, the relaxed fractional coordinates put every atom within 0.11 Å of its measured place."], "notes_on_the_results": {"notes": ["Relaxed Ag₇AsS₆: space group P2_13, 56 atoms in the primitive cell, 21.06 Å³ per atom, 5.76 g/cm³", "Neighbours: Ag1 has 2 S at 2.42 and 2.43 Å (180° apart) and 3 Ag at 3.00 Å. Ag2 has 4 S (3 at 2.53 to 2.59 and 1 at 3.14 Å) and 2 Ag at 2.98 and 3.04 Å [AgS₄, with angles of 88 to 134°]. Ag3 has 4 S at 2.53 to 2.80 Å and 3 Ag (1 at 2.98, 1 at 3.00 and 1 at 3.04 Å) [AgS₄, with angles of 91 to 135°]. As has 4 S (3 at 2.20 and 1 at 2.21 Å) [AsS₄ tetrahedron]. S1 has 7 Ag (1 at 2.42, 3 at 2.53 and 3 at 3.14 Å). S2 has 7 Ag (1 at 2.43, 3 at 2.55 and 3 at 2.80 Å). S3 and S4 have 1 As at 2.20 to 2.21 Å and 3 Ag at 2.53 to 2.77 Å.", "Formation energy: −0.142 eV per atom, from fcc Ag (space group Fm-3m), grey As (space group R-3m) and orthorhombic S₈ (space group Fddd).", "Magnetism: no moments survive from a start with parallel spins.", "Band gap (r²SCAN-L): 0.66 eV, direct, at Γ."]}, "run_times": {"this_calculation": ["The learned potential PET-MAD, first guess at the structure, which DFT may not use (56 atoms): 13 s on 4 vCPUs (AMD EPYC).", "VASP, r²SCAN-L single point, 3 runs (56 atoms): from 21 min (4 k-points, spin-polarised, light settings) to 50 min (16 k-points) on 16 vCPUs, summing to 1.7 h.", "The learned potential PET-OMat, finite-difference Hessian to precondition DFT's relaxation (56 atoms): 17 s on 4 vCPUs (Intel Xeon).", "VASP, r²SCAN-L relaxation (56 atoms, 3×3×3 k-mesh, 4 steps): 50 min on 32 vCPUs (AMD EPYC).", "VASP, r²SCAN-L single point with band energies (56 atoms, 3×3×3 k-mesh, bands at 45 k-points): 1.7 h on 32 vCPUs (AMD EPYC).", "Together these used 110 vCPU-hours."]}}